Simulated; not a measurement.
{"formula": "SrZnIn2", "space_group": "Cmcm", "property": "relaxed structure and formation energy", "method": {"name": "r²SCAN", "program": "dft", "known_error": "On alloys and other crystals with few anions or none in our tests, it missed measured formation enthalpies by 0.05 eV per atom and volumes by 1.5% on average. Its competing phases and elements may have used any of our builds. Put on one zero, their energies agreed within 0.13 meV per atom in nine of ten, but about one magnetic run in fifty ended in another state."}, "notes": ["A learned potential took the relaxation's first steps, and DFT finished it. No distortion of lower symmetry was looked for, except any that an order of spins or orbitals brings, so the crystal may be unstable against one.", "The hull is built from a list of measured and predicted phases of these elements, in the same method. Most of those were relaxed by a learned potential and then loosely by DFT, which in a few left the potential's cell as it was.", "The states at the Fermi level are averaged over about 0.1 eV.", "The formation energy is relative to fcc Sr (ferromagnetic in r²SCAN, unlike the real metal; the moments lower that metal by about 8 meV per Sr atom), hcp Zn and tetragonal In.", "Our list of phases has no other structure of this formula, so none was compared."], "structure": {"cell": {"a": 4.511, "b": 12.027, "c": 7.662}, "sites": [["Sr", "4c", 0, 0.0613, 0.25], ["Zn", "4c", 0, 0.7825, 0.25], ["In", "8f", 0, 0.3523, 0.0533]], "relaxed_in": "r²SCAN", "before_relaxation": {"source": "a calculated one from the Alexandria database", "space_group": "Cmcm", "cell": {"a": 4.63, "b": 11.888, "c": 7.713}, "sites": [["Sr", "4c", 0, 0.0666, 0.25], ["Zn", "4c", 0, 0.7855, 0.25], ["In", "8f", 0, 0.3592, 0.0521]]}}, "values": {"formation_energy_eV_per_atom": -0.402, "energy_above_hull_meV_per_atom": 91, "cohesive_energy_eV_per_atom": 2.42, "band_gap_eV": 0.0, "states_at_fermi_level_per_eV_per_atom": 0.32, "unenhanced_sommerfeld_coefficient_mJ_per_K2_per_mol_of_atoms": 0.75, "density_g_per_cm3": 6.11, "volume_Å3_per_atom": 25.98, "magnetic_order": "none", "dimensions_of_bonding": 3, "is_polar": false, "nearest_neighbours_Å": {"Zn–In": 2.83, "Sr–Zn": 3.35}, "neighbours": {"Sr": "3 Zn (1 at 3.35 and 2 at 3.49 Å), 10 In (4 at 3.40, 4 at 3.70 and 2 at 3.81 Å) and 2 Sr at 4.10 Å", "Zn": "6 In (2 at 2.83 and 4 at 2.84 Å) and 3 Sr (1 at 3.35 and 2 at 3.49 Å)", "In": "3 Zn (1 at 2.83 and 2 at 2.84 Å), 4 In (1 at 3.01, 2 at 3.44 and 1 at 3.65 Å) and 5 Sr (2 at 3.40, 2 at 3.70 and 1 at 3.81 Å)"}, "lowest_mixture_of_other_formulas": [{"formula": "SrIn2", "space_group": "P6_3/mmc", "share_of_atoms": 0.598, "formation_energy_eV_per_atom": -0.621, "structure_is_from": "the Materials Project"}, {"formula": "Sr4Zn51", "space_group": "R-3", "share_of_atoms": 0.233, "formation_energy_eV_per_atom": -0.219, "structure_is_from": "the Materials Project"}, {"formula": "SrZnIn3", "space_group": "I4mm", "share_of_atoms": 0.17, "formation_energy_eV_per_atom": -0.421, "structure_is_from": "the Materials Project"}], "energy_above_that_mixture_meV_per_atom": 91}, "notes_on_the_results": {"notes": ["No moments survive from a start with parallel spins."]}, "run_times": {"relaxation_and_ground_state": ["The learned potential PET-MAD, first guess at the structure, which DFT may not use (8 atoms): 11 s on 4 vCPUs (AMD EPYC).", "r²SCAN single point, 4 runs (8 atoms): from 11 s (162 k-points, light settings) to 25 s (540 k-points) on 4 vCPUs (Intel Xeon), summing to 68 s.", "r²SCAN relaxation, 2 runs (8 atoms): 16 s (192 k-points, 7 steps) and 17 s (540 k-points, 6 steps) on 16 vCPUs (Intel Xeon).", "r²SCAN single point with band energies (8 atoms, 240 k-points, bands at 172 k-points): 8 s on 16 vCPUs (Intel Xeon).", "Together these used 16 vCPU-minutes."]}}